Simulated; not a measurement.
{"formula": "Y2NiMnO6", "space_group": "C2/m", "property": "band gap and magnetic moments under pressure", "method": {"name": "r²SCAN+U (U = 2.4 eV on Ni and 1.7 eV on Mn), from cells of slightly less and more volume with the shape and atoms relaxed, at 0 K", "program": "dft", "known_error": "In our tests of r²SCAN on nine mostly stiff crystals without moments, the gap's dE/d ln V was on average 1.0 eV from the measured one and its dE/dP 7 meV per GPa, though a soft crystal's error per GPa can be many times that, and those tests say nothing of a magnet's slopes."}, "notes": ["The remaining notes are on the crystal's structure and ground state.", "In our tests on oxides, the gap in r²SCAN with a U missed measured ones by 0.5 eV on average, and was about as often too wide as too narrow.", "r²SCAN+U can choose the wrong magnetic order, or give one to a crystal that really has none."], "caution": "The crystal's structure or ground state is in some doubt; see the notes after the results.", "structure": {"cell": {"a": 9.28, "b": 5.295, "c": 5.368, "beta": 124.45}, "sites": [["Y", "4i", 0.2493, 0, 0.7291], ["Ni", "2a", 0, 0, 0], ["Mn", "2d", 0, 0.5, 0.5], ["O", "4i", 0.2619, 0, 0.1553], ["O", "8j", 0.0618, 0.2545, 0.3211]], "relaxed_in": "r²SCAN+U (U = 2.4 eV on Ni and 1.7 eV on Mn)", "starting_structure": "a calculated one from the Alexandria database"}, "values": {"gap_slope_with_pressure_meV_per_GPa": 8.4, "gap_slope_with_log_volume_eV": -1.48, "least_direct_gap_slope_with_log_volume_eV": -2.15, "log_moment_slope_with_log_volume": 0.22, "hydrostatic_bulk_modulus_GPa": 177}, "ground_state": {"method": "r²SCAN+U", "program": "dft", "energy_above_hull_meV_per_atom": 54, "band_gap_eV": 1.83, "magnetic_order": "ferromagnetic"}, "notes_on_the_results": {"notes": ["With 2% less and more volume (steps of 0.02 in ln V), and the shape and atoms relaxed, in the same magnetic order, the pressure changes by +3.71 and −3.37 GPa, which is a bulk modulus of 177 GPa. Each 1% of volume changes a by 0.36%, b by 0.37% and c by 0.17%, and the angles too.", "The r²SCAN+U gap changes by +31 meV when squeezed and by −29 meV when stretched, so dE/d ln V is −1.48 eV and dE/dP is 8.4 meV per GPa.", "The least direct gap changes by +44 meV when squeezed and by −42 meV when stretched, so its dE/d ln V is −2.15 eV and its dE/dP is 12.1 meV per GPa.", "The integral of the spin density's size, which is 0.53 μB per atom, changes by −0.42% when squeezed and by +0.45% when stretched, so d ln m/d ln V is 0.22. The net moment doesn't change.", "The remaining notes are on the crystal's structure and ground state.", "The crystal lies 54 meV per atom above another structure of this formula, one from the Materials Project in space group P2_1/c."]}, "run_times": {"this_property": ["r²SCAN+U relaxation in a fixed cell, 7 runs (10 atoms, 7×7×7 k-mesh, spin-polarised): from 14 s (3 steps) to 52 s (4 steps) on 16 vCPUs (Intel Xeon), summing to 3.2 min.", "r²SCAN+U single point with band energies, 3 runs (10 atoms, 7×7×7 k-mesh, bands at 88 k-points, spin-polarised): 10 to 15 s each on 16 vCPUs (Intel Xeon), summing to 40 s.", "Together these used 62 vCPU-minutes."]}}